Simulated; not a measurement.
{"conductor": "NiSi (MnP type)", "space_group": "Pnma", "grain_boundary": "asymmetric 104° boundary (2 -3 5)/(-1 0 -1)", "guest": "C", "series": ["One C atom in each repeat of the asymmetric 104° boundary (2 -3 5)/(-1 0 -1) of NiSi (MnP type)"], "method_of_the_energies": "Plane-wave PAW DFT in our DFT code, at 0 K, without vibrations or spin–orbit coupling. The periodic cell has 322 atoms, and two boundaries about 15 Å apart, which an inversion makes alike. r²SCAN relaxed its atoms (to 0.015 eV/Å, on a coarser mesh, and without the program's test for saddles) and its third vector. The energies are single points on a mesh of 16 k-points in the whole zone, in a single layer along the normal, with a Gaussian smearing of 0.15 eV extrapolated to none, and with the search for lower electronic states on. Those in PBEsol and RPBE are on r²SCAN's structures, scaled evenly to each method's own bulk volume. The plane waves fade out smoothly around 540 eV in r²SCAN, 510 eV in PBEsol and 510 eV in RPBE. The segregation energy is the cost of moving the guest to the boundary from the perfect crystal, so a negative one favours the boundary. In the perfect crystal the guest is taken as an added atom, and has the lowest of 3 forms that r²SCAN relaxed, in holes that a learned potential proposed. That cell is fixed, and has 144 sites and 74 k-points. Any of the host's formula units that are gained or lost count at the bulk's energy. The clean boundary has the same cutoffs and k-points.", "method_of_the_resistance": "Landauer transmission at zero bias between two semi-infinite perfect crystals, from plane-wave PAW DFT in our DFT code, in r²SCAN, PBEsol and LAK (the meta-GGA of Lebeda, Aschebrock and Kümmel), all on one structure. The junction's potential comes from a slab of 482 atoms, with about 15 Å or more of each crystal, k-points that span 38 Å or more, a Gaussian smearing of 0.1 eV and no search for lower electronic states. Each crystal's potential comes from a bulk run of its own. The plane waves fade out smoothly around 540 eV in r²SCAN, 510 eV in PBEsol and 570 eV in LAK. The conductance per area, G, is averaged over the electrons' energies at 300 K, with the atoms at rest, and is summed over 38 inequivalent k-points in r²SCAN, on a fixed mesh of 12×6. With G₁ and G₂ the perfect crystals' ballistic conductances, the specific resistance is 1/G − (1/G₁ + 1/G₂)/2, a formula that takes the arriving electrons' directions to be randomised. 1 fΩ m² is 10⁻¹⁵ Ω m². The junction is one boundary of the periodic cell, cut midway to the next on each side, and not relaxed again. The program's second, refined self-consistent run was left out.", "structure_found_by": "The clean boundary is the lowest that r²SCAN relaxed after a search on learned potentials. The learned potential PET-MAD relaxed one C atom in each of 259 of the boundary's holes, which gave 147 unlike sites that lie within 4 Å of its plane and beside a disturbed atom. This series takes that potential's three lowest, and others spread evenly over its ranks. This one was number 76 from the lowest, and r²SCAN relaxed it, with no annealing. The guests repeat with the cell.", "tests": "For three lone O and C atoms at such boundaries in Ru and Cu, finer meshes at the boundary changed the segregation energy by at most 0.025 eV (2.5%). A finer sum over k-points, with 15 Å of each crystal in place of 11, changed the added resistance by at most 3% of itself. Thicker grains weren't tested with a guest. Without one, grains about 1.7 times as thick changed the resistance by 7% in MoSi2, by 4% in Cu and by under 2% in seven other conductors. On 15 ordered grain boundaries in 11 conductors, 25 Å of each crystal in the slab changed the resistance by at most 0.5%. As a second code, SIESTA with TBtrans repeated 21 of our smaller general boundaries and faults in PBEsol, on the same structures and by the same formula. Of those, 9 had guests, and all were drawn at random. Our DFT code's whole resistance differed from SIESTA's by a median 0.9%, and by at most 19%.", "lab_check": "We found no usable measurement of what a known amount of an impurity adds to a boundary's resistance. On elemental metals' clean boundaries this method missed its lab check, as in earlier studies, since real polycrystals resisted up to several times as much. These energies haven't been compared with measurements.", "geometry": {"chosen": "At random, from the boundaries with unlike planes on the two sides that fit a small periodic cell, are turned by over 15° and lie over 10° from a symmetric one. It stands for a general boundary, but isn't a draw from a real film's.", "lower grain": {"plane": "(2 -3 5)", "along_x": "[1 -1 -1]"}, "upper grain": {"plane": "(-1 0 -1)", "along_x": "[1 -1 -1]"}, "disorientation_deg": 104, "that_smallest_equivalent_rotation's_axis_from_the_boundary's_normal_deg": 90, "largest_strain_of_either_grain_in_the_plane_percent": 0.02, "r²SCAN_lattice_constants_A": [5.111, 3.345, 5.569]}, "doubts": ["Some of these results are doubtful; see the notes after them."], "guests_per_nm2": 0.79, "segregation_energy_eV": {"r²SCAN": -0.17, "PBEsol": -0.15, "RPBE": -0.15}, "resistance": {"r²SCAN": {"specific_resistance_fOhm_m2": 2.11, "conductance_per_fOhm_m2": 0.2648, "perfect_crystal's_ballistic_conductance_per_fOhm_m2": {"lower grain": 0.578, "upper grain": 0.624}, "percent_of_channels_reflected": {"lower grain": 54.1, "upper grain": 57.5}, "percent_that_must_reflect_for_want_of_a_channel_at_the_same_wavevector_of_this_cell": {"lower grain": 2.0, "upper grain": 9.0}, "change_in_the_resistance_on_every_other_k_point_percent": -2.2}, "PBEsol": {"specific_resistance_fOhm_m2": 2.03, "conductance_per_fOhm_m2": 0.272, "perfect_crystal's_ballistic_conductance_per_fOhm_m2": {"lower grain": 0.584, "upper grain": 0.632}, "percent_of_channels_reflected": {"lower grain": 53.4, "upper grain": 57.0}, "percent_that_must_reflect_for_want_of_a_channel_at_the_same_wavevector_of_this_cell": {"lower grain": 2.0, "upper grain": 10.0}, "change_in_the_resistance_on_every_other_k_point_percent": -1.3}, "LAK": {"specific_resistance_fOhm_m2": 2.17, "conductance_per_fOhm_m2": 0.2597, "perfect_crystal's_ballistic_conductance_per_fOhm_m2": {"lower grain": 0.574, "upper grain": 0.617}, "percent_of_channels_reflected": {"lower grain": 54.8, "upper grain": 57.9}, "percent_that_must_reflect_for_want_of_a_channel_at_the_same_wavevector_of_this_cell": {"lower grain": 2.0, "upper grain": 9.0}, "change_in_the_resistance_on_every_other_k_point_percent": -1.9}}, "its_range_across_methods_as_percent_of_their_mean": 6.7, "resistivity_that_one_such_boundary_across_a_line_every_10_nm_would_add_uOhm_cm": {"r²SCAN": 21.1, "PBEsol": 20.3, "LAK": 21.7}, "the_clean_boundary": {"r²SCAN_energy_J_m2": 0.93, "specific_resistance_fOhm_m2": {"r²SCAN": 1.94, "PBEsol": 1.85, "LAK": 2.01}}, "added_resistance": {"fOhm_m2": {"r²SCAN": 0.17, "PBEsol": 0.18, "LAK": 0.16}, "as_percent_of_the_clean": {"r²SCAN": 8.9, "PBEsol": 9.7, "LAK": 8.0}, "agreement": "Every method has the resistance rise.", "fOhm_m2_on_every_other_k_point": {"r²SCAN": 0.16, "PBEsol": 0.16, "LAK": 0.14}}, "the_boundary": {"about": "In r²SCAN, against the perfect crystal with as many atoms. An atom is disturbed if its dozen or so nearest neighbours lie, as a root mean square, over 0.23 Å from their places on either side, where one of the wrong element counts as missing. Those counts, the distances and the holes are of the host's atoms alone. A guest's neighbours reach to 1.25 times its shortest bond to another element, allowing for the atoms' sizes.", "guests": [{"height_over_the_boundary's_plane_A": -3.7, "neighbours_A": [["Si", 1.82], ["Ni", 1.94], ["Ni", 1.94], ["Si", 1.94], ["Ni", 1.97], ["Si", 2.13]], "Voronoi_volume_A3": 8.2, "Bader_charge_e": -2.13}], "the_guest_in_the_bulk": {"sort": "an added atom", "neighbours_A": [["Si", 1.82], ["Si", 1.9], ["Ni", 1.9], ["Ni", 1.93], ["Ni", 2.0], ["Si", 2.22]], "Voronoi_volume_A3": 8.2, "Bader_charge_e": -2.14}, "farthest_that_a_host_atom_moved_A": 0.41, "with_the_guests": {"repeat's_area_A2": 126.4, "excess_volume_A3_per_A2": 0.26, "disturbed_atoms_per_nm2": 52.2, "thickness_of_their_layer_A": 9.2, "change_in_pairs_within_2.52_A_per_nm2": {"Si–Si": 1.6, "Si–Ni": -20.6, "Ni–Ni": 6.3}, "shortest_distances_A": {"Si–Si": {"here": 2.34, "in_the_bulk": 2.65}, "Si–Ni": {"here": 2.17, "in_the_bulk": 2.26}, "Ni–Ni": {"here": 2.43, "in_the_bulk": 2.64}}, "roomiest_hole's_distance_to_its_atoms_A": {"here": 2.14, "in_the_bulk": 1.93}}, "clean": {"repeat's_area_A2": 126.4, "excess_volume_A3_per_A2": 0.2, "disturbed_atoms_per_nm2": 48.3, "thickness_of_their_layer_A": 6.7, "change_in_pairs_within_2.52_A_per_nm2": {"Si–Si": 1.6, "Si–Ni": -14.2, "Ni–Ni": 7.9}, "shortest_distances_A": {"Si–Si": {"here": 2.36, "in_the_bulk": 2.65}, "Si–Ni": {"here": 2.2, "in_the_bulk": 2.26}, "Ni–Ni": {"here": 2.42, "in_the_bulk": 2.64}}, "roomiest_hole's_distance_to_its_atoms_A": {"here": 2.14, "in_the_bulk": 1.93}}}, "structure": {"repeat_in_the_plane_A": [[8.2657, 0.0, 0.0], [-1.4951, 15.2944, 0.0]], "lower_crystal": {"fills_the_heights_below_A": -0.118, "vectors_A": [[8.2657, 0.0, 0.0], [-1.4951, 15.2944, 0.0], [-1.8056, -5.7854, 0.753]], "atoms_A": [["Ni", 1.234, 1.689, 2.041], ["Ni", 3.964, 3.693, -0.242], ["Ni", 5.085, 5.758, 0.972], ["Ni", 2.355, 3.754, 3.254], ["Si", 4.046, 1.32, 0.018], ["Si", 1.943, 3.712, 0.986], ["Si", 2.272, 6.127, 2.994], ["Si", 4.376, 3.735, 2.026]]}, "atoms_between_A": [["Si", 3.999, 1.325, -0.045], ["Si", 2.772, 13.969, 0.045], ["Si", 3.806, 9.483, 0.33], ["Ni", 6.967, 11.575, 0.354], ["Ni", 2.849, 11.599, 0.461], ["Si", 1.23, -0.013, 0.486], ["Ni", 0.708, 13.198, 0.649], ["Si", 1.888, 3.711, 0.679], ["Ni", 4.882, 13.294, 0.725], ["Si", 0.886, 8.197, 0.829], ["Ni", 5.045, 5.804, 0.836], ["Ni", 0.932, 5.811, 0.897], ["Si", 0.8, 10.821, 0.921], ["Ni", 7.101, 7.428, 1.252], ["Ni", 3.011, 7.488, 1.268], ["Si", 6.22, 9.572, 1.389], ["Si", 7.288, 2.391, 1.393], ["Si", 7.125, 5.011, 1.417], ["Ni", 3.269, -0.019, 1.719], ["Ni", 7.452, 0.038, 1.764], ["Si", 4.339, 3.775, 1.812], ["Ni", 1.149, 1.722, 1.887], ["Si", 6.951, 13.251, 1.892], ["Ni", 5.213, 1.656, 1.991], ["Si", 3.876, 14.581, 2.395], ["Si", 5.106, 7.468, 2.433], ["Si", 4.103, 11.943, 2.448], ["Ni", 0.0, 9.498, 2.617], ["Ni", 4.191, 9.562, 2.624], ["Ni", 2.262, 3.927, 2.805], ["Si", 2.124, 6.214, 2.933], ["Si", 1.112, 13.28, 2.943], ["Ni", 6.225, 11.219, 2.965], ["Ni", 2.041, 11.158, 2.968], ["Ni", 6.333, 3.658, 3.124], ["Si", 2.143, 8.808, 3.15], ["Si", 3.088, 1.668, 3.17], ["Ni", 4.301, 5.493, 3.343], ["Ni", 0.079, 5.34, 3.419], ["Si", 7.495, 7.494, 3.57], ["Si", 0.468, 0.365, 3.702], ["Si", 0.418, 3.019, 3.805], ["Ni", -0.923, 13.278, 4.155], ["Si", 0.014, 11.166, 4.169], ["Ni", 3.144, 13.227, 4.18], ["Si", 5.651, 1.631, 4.232], ["Ni", 5.139, 14.862, 4.353], ["C", 2.444, 2.958, 4.474], ["Ni", 1.026, 14.898, 4.515], ["Si", 6.307, 5.356, 4.586], ["Si", 5.425, 9.901, 4.7], ["Ni", 5.483, 7.52, 4.714], ["Si", 5.282, 12.524, 4.741], ["Ni", 1.286, 7.449, 4.75], ["Si", 3.587, 4.225, 5.105], ["Si", 3.391, 6.74, 5.134], ["Ni", -0.75, 9.117, 5.225], ["Ni", 3.377, 9.081, 5.278], ["Si", 2.402, 11.209, 5.299], ["Ni", 7.716, 1.615, 5.362], ["Ni", 3.566, 1.664, 5.442], ["Si", 0.36, 5.289, 5.727], ["Si", 3.127, 14.907, 5.741], ["Ni", 5.555, 3.28, 5.747], ["Ni", 1.366, 3.146, 6.07], ["Si", 0.41, 13.501, 6.234], ["Si", 1.491, 0.867, 6.244], ["Ni", 4.468, 11.154, 6.422], ["Ni", 0.331, 11.206, 6.439], ["Si", 1.373, 9.118, 6.491], ["Si", 5.721, 15.019, 6.6], ["Ni", 6.562, 12.805, 6.663], ["Ni", 2.448, 5.361, 6.716], ["Ni", 6.549, 5.383, 6.823], ["Si", 6.769, 7.727, 6.888], ["Ni", 2.528, 12.859, 6.938], ["Si", 7.496, 3.2, 6.986], ["Ni", 4.63, 7.031, 7.04], ["Si", 6.535, 10.366, 7.097], ["Ni", 0.675, 7.051, 7.135], ["Si", 4.651, 1.827, 7.392], ["Si", 4.466, 4.448, 7.468], ["Si", 4.082, 9.234, 7.774], ["Ni", 3.812, 14.998, 7.916], ["Si", 4.692, 12.777, 8.041], ["Si", 1.864, 3.692, 8.24], ["Si", 2.884, 6.818, 8.365], ["Si", 1.377, -0.003, 8.409], ["Si", 1.226, 10.994, 8.5], ["Ni", 6.112, 14.333, 8.758], ["Ni", -0.862, 11.675, 8.834], ["Si", 1.886, 14.155, 8.849], ["Ni", 3.383, 11.213, 8.862], ["Ni", 6.125, 8.77, 8.866], ["Ni", 2.056, 8.886, 8.877], ["Si", 7.201, 4.911, 8.95], ["Si", -0.029, 7.89, 9.053], ["Si", 6.49, 1.313, 9.071], ["Ni", 3.802, 2.935, 9.12], ["Ni", -0.181, 2.882, 9.123], ["Ni", 5.131, 5.748, 9.17], ["Ni", 1.035, 5.706, 9.192], ["Ni", 4.515, 0.596, 10.207], ["Ni", 1.356, 12.478, 10.298], ["Ni", 5.428, 12.534, 10.315], ["Ni", 0.293, 0.624, 10.34], ["Ni", 0.176, 9.758, 10.361], ["Si", -0.682, 13.492, 10.365], ["Si", 2.421, 1.503, 10.408], ["Ni", 4.239, 9.517, 10.419], ["Ni", 5.916, 3.618, 10.483], ["Si", 6.312, 10.476, 10.502], ["Ni", 1.734, 3.688, 10.548], ["Ni", 7.189, 6.596, 10.551], ["Ni", 3.013, 6.713, 10.585], ["Si", 5.147, 7.491, 10.681], ["Si", 3.849, 4.581, 10.715], ["Si", 4.974, 14.82, 10.891], ["Si", 3.424, 11.691, 11.083], ["Si", 2.166, 8.805, 11.198], ["Si", 7.903, 2.696, 11.343], ["Si", 0.961, 5.776, 11.391], ["Si", 2.426, 14.093, 11.614], ["Si", 5.381, 1.909, 11.845], ["Si", -0.154, 8.078, 12.012], ["Si", 1.105, 11.032, 12.017], ["Si", 6.794, 4.956, 12.06], ["Si", 1.166, 0.082, 12.4], ["Si", 6.464, 12.272, 12.427], ["Ni", 0.326, 13.21, 12.559], ["Ni", 3.298, 0.932, 12.561], ["Si", 5.198, 9.246, 12.563], ["Ni", 4.415, 13.237, 12.579], ["Si", 2.618, 3.145, 12.596], ["Ni", 7.348, 0.914, 12.681], ["Si", 3.955, 6.259, 12.691], ["Ni", -0.964, 10.137, 12.72], ["Ni", 4.719, 4.07, 12.798], ["Ni", 3.144, 10.135, 12.8], ["Ni", 6.076, 7.136, 12.831], ["Ni", 1.884, 7.217, 12.879], ["Ni", 0.565, 4.097, 12.885], ["Ni", 2.435, 14.105, 13.984], ["Ni", 6.615, 14.062, 13.994], ["Ni", 1.234, 1.848, 14.043], ["Ni", 5.314, 1.87, 14.104], ["Ni", 5.305, 11.017, 14.129], ["Ni", 2.66, 4.998, 14.205], ["Si", 4.553, 14.982, 14.206], ["Ni", 1.124, 11.042, 14.242], ["Ni", 4.019, 8.039, 14.247], ["Si", 3.244, 11.962, 14.25], ["Si", 7.432, 2.766, 14.264], ["Ni", 6.736, 4.989, 14.281], ["Ni", -0.169, 8.06, 14.295], ["Si", 0.596, 5.899, 14.428], ["Si", 1.964, 8.924, 14.499], ["Si", 0.379, 13.196, 14.826], ["Si", 3.242, 0.942, 14.836], ["Si", -0.938, 10.165, 15.005], ["Si", 4.667, 4.059, 15.039], ["Si", 6.042, 7.138, 15.088]], "upper_crystal": {"fills_the_heights_above_A": 15.32, "vectors_A": [[-1.3541, -3.0589, 0.0], [6.9116, -3.0589, 0.0], [-3.16, 1.3985, 3.7652]], "atoms_A": [["Ni", -1.36, 17.668, 16.463], ["Ni", 1.37, 14.63, 16.52], ["Ni", 2.492, 14.134, 14.178], ["Ni", -0.238, 17.171, 14.12], ["Si", 1.453, 16.423, 18.098], ["Si", -0.65, 15.524, 15.68], ["Si", -0.321, 15.378, 12.542], ["Si", 1.782, 16.277, 14.961]]}}, "notes_on_the_results": {"doubts": ["Atoms in the middle between the two boundaries lie up to 0.3 Å from the crystal's sites, so the junction is strained where it meets the perfect crystals, and a longer cell may give other values.", "In r²SCAN, PBEsol and LAK: a crystal's potential in the slab strays from its bulk's by over 0.15 eV somewhere, so the slab may be too short."]}, "run_times": ["relaxations of the guest in the boundary's holes, on the learned potential PET-MAD (322 atoms): 1,772 s on 32 vCPUs (AMD EPYC).", "r²SCAN relaxation of the boundary with its guest, in our DFT code (322 atoms): 301 s on 16 vCPUs (AMD EPYC).", "r²SCAN single points of the grains' perfect crystals, in our DFT code (8 atoms): 9 s on one H200.", "r²SCAN relaxation of the clean boundary, in our DFT code (320 atoms): 12 s on one H200.", "relaxations of the guest in the perfect crystal's holes, on the learned potential PET-MAD (145 atoms): 252 s on 32 vCPUs (AMD EPYC).", "r²SCAN relaxation of the guest in the perfect crystal, in our DFT code, 3 runs (145 atoms): 12 to 14 s each on one H100.", "r²SCAN single point of the perfect supercell, in our DFT code, 2 runs (144 atoms): 12 to 39 s each on one H200.", "r²SCAN single point of the guest in the perfect crystal, in our DFT code (145 atoms): 65 s on one H100.", "PBEsol relaxation of the bulk, in our DFT code (8 atoms): 23 s on 16 vCPUs (AMD EPYC).", "PBEsol single point of the guest in the perfect crystal, in our DFT code (145 atoms): 40 s on one H100.", "PBEsol single point of the perfect supercell, in our DFT code (144 atoms): 33 s on one H200.", "RPBE relaxation of the bulk, in our DFT code (8 atoms): 23 s on 16 vCPUs (AMD EPYC).", "RPBE single point of the guest in the perfect crystal, in our DFT code (145 atoms): 43 s on one H100.", "RPBE single point of the perfect supercell, in our DFT code (144 atoms): 41 s on one H200.", "r²SCAN single point of the bicrystal with its guests, in our DFT code (322 atoms): 1,859 s on 32 vCPUs (AMD EPYC).", "r²SCAN single points of the grains' perfect crystals, in our DFT code (8 atoms): 22 s on one H100.", "PBEsol single point of the bicrystal with its guests, in our DFT code (322 atoms): 468 s on 32 vCPUs (AMD EPYC).", "PBEsol single points of the grains' perfect crystals, in our DFT code (8 atoms): 15 s on one H100.", "RPBE single point of the bicrystal with its guests, in our DFT code (322 atoms): 633 s on 32 vCPUs (Intel Xeon).", "RPBE single points of the grains' perfect crystals, in our DFT code (8 atoms): 19 s on one H100.", "r²SCAN single point of the bicrystal, in our DFT code (320 atoms): 73 s on one H100.", "PBEsol single point of the bicrystal, in our DFT code (320 atoms): 36 s on one H100.", "RPBE single point of the bicrystal, in our DFT code (320 atoms): 36 s on one H100.", "r²SCAN transmission in our DFT code, 2 runs (481 to 482 atoms): 273 to 312 s each on one H100.", "PBEsol transmission in our DFT code, 2 runs (481 to 482 atoms): 246 to 293 s each on one H100.", "LAK transmission in our DFT code, 2 runs (481 to 482 atoms): 511 to 629 s each on one H100.", "r²SCAN relaxation of the boundary with its guests taken out again, in our DFT code (320 atoms): 725 s on 16 vCPUs (AMD EPYC 9755)."]}